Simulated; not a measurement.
{"formula": "AuAsO4", "space_group": "Cc", "property": "Bader charges", "method": {"name": "r²SCAN+rVV10, with Bader's analysis of the density", "program": "our DFT code", "known_error": "In our tests on over 100 crystals, our DFT code's and VASP's mean charges of an element differed by 0.01 e in the median, and by about 0.3 e at most, in perchlorates, where our DFT code's match a calculation with all the electrons."}, "notes": ["Sites are numbered by element in the order of the structure's list, and are given only where an element's atoms differ by 0.05 e or more.", "A Bader charge is not an oxidation state: in a salt it's usually smaller, and in an alloy it also counts how the atoms share the space.", "Our own script averages the atoms' charges, and gives any maximum of the density on a bond between two like atoms of a non-metal or metalloid to those atoms.", "The values leave out spin–orbit coupling.", "The remaining notes are on the crystal's structure and ground state.", "In our tests on compounds of Rh, Ir, Pd, Pt or Au with oxygen or a halogen, the gap in r²SCAN+rVV10 was typically 30 to 50% narrower than HSE06's, which may itself be too wide."], "values": {"mean_charges_e": {"Au": 1.29, "As": 2.74, "O": -1.01}, "charges_of_unlike_sites_e": {"O1": -1.04, "O2": -0.97, "O3": -1.02, "O4": -1.0}, "mean_basin_volumes_Å3": {"Au": 18.0, "As": 8.4, "O": 15.3}}, "structure": {"cell": {"a": 5.704, "b": 10.562, "c": 6.196, "beta": 108.62}, "sites": [["Au", "4a", 0, 0.1359, 0], ["As", "4a", 0.0888, 0.3356, 0.6276], ["O", "4a", 0.1032, 0.186, 0.7331], ["O", "4a", 0.1431, 0.3192, 0.3693], ["O", "4a", 0.3508, 0.0771, 0.1499], ["O", "4a", 0.3635, 0.416, 0.7504]], "relaxed_in": "r²SCAN+rVV10", "starting_structure": "a calculated one from the Alexandria database"}, "ground_state": {"method": "r²SCAN+rVV10", "program": "our DFT code", "energy_above_hull_meV_per_atom": 102, "magnetic_order": "none"}, "notes_on_the_results": {"notes": ["The remaining notes are on the crystal's structure and ground state.", "The crystal lies 102 meV per atom above another structure of this formula, one from the Materials Project in space group C2/c."]}, "run_times": {"this_property": ["Our DFT code, r²SCAN+rVV10 single point with Bader charges (12 atoms, 240 k-points): 13 s on 16 vCPUs (AMD EPYC)."]}}